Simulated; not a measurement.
{"step": "Ta((CH3)3CN)(N(CH3)2)2(NH3)* → Ta((CH3)3CN)(N(CH3)2)2(NH2)* + H*", "face": "ε-TaN(10-11)", "about": "Part of a network of reactions for the thermal atomic layer deposition of TaN on itself. The slab was cut from the crystal at rev-vdW-DF2's lattice (a = 5.210, c = 2.913 Å), and is 9.2 Å thick, with its lowest 58% of atoms held and N outermost. In rev-vdW-DF2 it had the lowest surface energy of 12 endings with the film's own formula, of 4 low-index faces that aren't polar, each in its smallest cell. In rev-vdW-DF2's tests of this slab with Cl, CO and an adatom, a finer k-mesh than the energies' moved an energy of adsorption by up to 0.02 eV (0.7%), a wider cell (where the site was the same) by 0.006 eV (0.3%), and more held layers by 0.03 eV (1.1%), where the percentages are of those energies' mean size. Vibrations are taken on a rigid slab, so by the reduced mass the stretch of a bond to one of its N, other than H's, can be a quarter or more too low. The film is taken to be this form of the crystal, though it may grow in another, or be amorphous.", "method": "Plane-wave PAW DFT in our DFT code. rev-vdW-DF2 made the structures and vibrations, from starts that learned potentials proposed, and r²SCAN+rVV10, optB88-vdW and RPBE are single points on those structures. optB88-vdW is close kin to rev-vdW-DF2, so their agreement shows little, and RPBE has no dispersion, so it binds large fragments too weakly. A star marks what is adsorbed. Each fragment is alone in its cell on a clean face, where a film that grows is crowded and rough. Energies are electronic, with no zero-point energy unless they say so. The slab is Ta84N84, with its lowest 98 atoms held, in a cell of 1.96 nm² by 27.5 Å, with a dipole correction. Its k-mesh is 2×2 shifted for structures and 2×2 shifted for energies, which are extrapolated from a Gaussian smearing of 0.2 eV. Each energy had a search for lower electronic states. rev-vdW-DF2's also tested for a magnet, and the other methods have spin only where it found one. Wavenumbers are with the slab held still, so by the reduced mass the stretch of a bond to one of its atoms is too low, by up to about half where that atom is much the lighter. Reactants and products are each at their lowest found, and apart, from runs that aren't among those timed here. Atoms count as bonded within 1.22 times the sum of their covalent radii plus 0.1 Å, and hollows of different stacking aren't told apart.", "search": "The learned potential PET-MAD began 18 scans and 40 guesses with the bonds half made, and refined the lowest, which it also tried at 24 other places. Another learned potential climbed from 32 copies of the lowest tops. DFT tried 2 of the lowest paths, and a lower one may exist. Moves between sites and conformers are taken to be faster than the step. One calculator jumped between all these structures, which is the likely cause of any warning on its trajectory's energy.", "known_errors": ["Against 15 barriers of small molecules on Ru, Rh, Ir and NiAl, derived from measurements (three are those of functionals that match molecular beams, one of them RPBE), the mean absolute error was 0.41 eV (46% of the mean size) in rev-vdW-DF2, 0.50 (55%) in r²SCAN+rVV10, 0.35 (39%) in optB88-vdW and 0.16 (18%) in RPBE. On average rev-vdW-DF2 put the 7 from the gas 0.56 eV (77%) too low, the 5 splittings on the surface 0.29 eV (31%) too low and the 3 recombinations 0.28 eV (22%) too high. In rev-vdW-DF2, 29 differences between them of over 0.2 eV (0.87 on average) were 58% off, and 86% had the right sign. So rev-vdW-DF2 missed our pass mark (0.2 eV and 25%, with differences under 50% off and 85% right in sign). RPBE met it. Trends between faces are barely tested. No measured case had a halogen, a precursor or a large ligand, or was on Mo or a silicide.", "In all 26 whole reactions that were checked against tabulated enthalpies (of metal halides, carbonyls and RuO₄), all four methods put the way from the gaseous precursor to the film too far uphill, by a mean 1.6 to 1.9 eV a molecule (47% to 57% of the mean size). Their spread doesn't show this error, and how it's shared among the steps is unknown.", "A random 162 steps were searched again on PET-MAD alone, about three times as hard and from another seed. In rev-vdW-DF2 its top was over 0.1 eV lower (about 14% of a typical barrier) in 24, and that much higher in 11. Only 10 of the lower ones were converged saddles that lead to the products, and those were at most 0.5 eV lower.", "As a test of the program alone, VASP made r²SCAN+rVV10 single points on the same structures for 1099 steps of smaller fragments without spin. Its barriers differed from our DFT code's by a mean 0.004 eV (0.6% of their mean size), and by at most 0.03."], "outcome": "The top is a saddle that was converged on DFT's forces, with a negative curvature along its mode. DFT relaxations from its two sides gave the structures before and after it. Those could stop at 0.05 eV/Å, so either may be a shelf and no true minimum.", "top_above_the_reactants_eV": {"rev-vdW-DF2": 0.79, "r²SCAN+rVV10": 0.8, "optB88-vdW": 0.83, "RPBE": 0.93, "range": "0.14 eV, 17% of their mean size (0.04 eV without RPBE)"}, "reaction_energy_eV": {"rev-vdW-DF2": -1.48, "r²SCAN+rVV10": -1.56, "optB88-vdW": -1.5, "RPBE": -1.3, "range": "0.26 eV, 18% of their mean size (0.08 eV without RPBE)", "signs": "agree"}, "rates": {"about": "By transition-state theory, at kT/h over the highest in free energy of the top and the two sides, with no tunnelling, diffusion or count of equivalent paths. Where two fragments meet, a constant is per site, and is to be multiplied by both coverages. The adsorbate's atoms vibrate harmonically on a rigid slab, with imaginary modes and those under 50 cm⁻¹ raised to that, which understates the entropy of what is loosely bound.", "°C": [200, 300, 400], "forward": {"rev-vdW-DF2_zero_point_change_to_the_top_eV": -0.16, "rev-vdW-DF2_prefactor_over_the_top_at_300_°C_per_s": "3.1e+12", "log10_rate_constant_per_s": {"rev-vdW-DF2": [5.8, 7.0, 7.8], "r²SCAN+rVV10": [5.7, 6.9, 7.7], "optB88-vdW": [5.3, 6.6, 7.5], "RPBE": [4.3, 5.7, 6.8], "range": [1.5, 1.3, 1.0], "range_without_RPBE": [0.5, 0.4, 0.3]}}, "backward": {"rev-vdW-DF2_zero_point_change_to_the_top_eV": -0.04, "rev-vdW-DF2_prefactor_over_the_top_at_300_°C_per_s": "8.9e+12", "log10_rate_constant_per_s": {"rev-vdW-DF2": [-10.8, -6.6, -3.6], "r²SCAN+rVV10": [-11.8, -7.4, -4.4], "optB88-vdW": [-11.5, -7.2, -4.1], "RPBE": [-10.4, -6.3, -3.4], "range": [1.4, 1.1, 1.0], "range_without_RPBE": [1.0, 0.8, 0.8]}}}, "in_rev-vdW-DF2": {"apart": {"Ta((CH3)3CN)(N(CH3)2)2(NH3)*": "Ta to 1 N and 3 Ta; H to 1 Ta; N to 1 Ta (×2)", "Ta((CH3)3CN)(N(CH3)2)2(NH2)*": "Ta to 1 N and 4 Ta; N to 1 Ta (×3)", "H*": "H to 2 Ta"}, "along_the_path": {"before": {"eV_against_the_top_on_the_structures_mesh": -0.47, "parting_N34–H35_Å": 1.03, "bonded": "Ta to 1 N and 4 Ta; N to 1 Ta (×2)"}, "top": {"eV_against_the_top_on_the_structures_mesh": 0.0, "parting_N34–H35_Å": 1.29, "bonded": "Ta to 1 N and 4 Ta; N to 1 Ta (×3); H to 1 N and 1 Ta"}, "after": {"eV_against_the_top_on_the_structures_mesh": -1.32, "parting_N34–H35_Å": 2.54, "bonded": "Ta to 1 N and 4 Ta; N to 1 Ta (×3); H to 1 N"}}, "at_the_top": {"bonds_to_the_slab_Å": {"Ta1–N(s)": [2.34], "Ta1–Ta(s)": [2.89, 3.07, 3.21, 3.29], "N15–Ta(s)": [2.01], "N20–Ta(s)": [2.19], "N34–Ta(s)": [2.63], "H35–N(s)": [1.35], "H35–Ta(s)": [2.16]}, "own_bonds_Å": {"C2–C6": 1.54, "C6–C7": 1.54, "C6–C11": 1.54, "Ta1–N15": 2.08, "C6–N15": 1.5, "Ta1–N20": 2.36, "C16–N20": 1.47, "N20–C21": 1.49, "Ta1–N29": 2.0, "C25–N29": 1.45, "N29–C30": 1.45, "Ta1–N34": 2.24, "N34–H35": 1.29}, "bader_charge_e": -0.27, "bader_charges_e": {"Ta1": 1.79, "C2": 0.01, "C6": 0.34, "C7": -0.0, "C11": 0.01, "N15": -1.29, "C16": 0.29, "N20": -1.18, "C21": 0.29, "C25": 0.33, "N29": -1.12, "C30": 0.34, "N34": -1.23}, "work_function_eV": {"clean": 4.27, "with_it": 3.41}, "d_band_centre_of_the_bonded_atoms_when_clean_eV": 0.9, "largest_move_of_a_slab_atom_Å": 0.26, "wavenumbers_cm-1": "1330i 51 66 72 83 92 109 122 125 141 148 179 183 195 222 227 234 236 250 260 274 290 303 308 312 332 345 351 365 382 386 397 431 442 460 497 505 510 529 619 759 764 807 885 888 891 905 926 938 1006 1011 1012 1041 1056 1073 1087 1108 1124 1140 1151 1188 1190 1201 1236 1324 1333 1336 1364 1378 1384 1403 1406 1410 1418 1421 1425 1431 1431 1433 1438 1443 1444 1447 1457 1463 1471 1482 1561 2853 2861 2867 2896 2902 2910 2913 2919 2925 2941 2944 2956 2977 2983 2986 2991 3012 3015 3028 3044 3046 3331 3416", "structure_Å": "Ta1 0.00 0.00 1.43; C2 -2.50 0.73 3.91; H3 -1.53 0.28 4.18; H4 -2.88 1.23 4.81; H5 -3.22 -0.07 3.67; C6 -2.38 1.75 2.76; C7 -3.81 2.19 2.43; H8 -4.33 2.55 3.33; H9 -4.39 1.35 2.01; H10 -3.81 3.02 1.70; C11 -1.58 2.97 3.26; H12 -1.50 3.72 2.45; H13 -2.09 3.43 4.12; H14 -0.57 2.68 3.56; N15 -1.69 1.21 1.55; C16 0.62 -3.26 2.25; H17 1.39 -4.05 2.28; H18 -0.18 -3.67 1.61; H19 0.25 -3.11 3.28; N20 1.19 -2.02 1.70; C21 2.46 -1.81 2.44; H22 3.17 -2.64 2.22; H23 2.27 -1.81 3.53; H24 2.94 -0.87 2.16; C25 2.04 2.04 2.62; H26 1.77 2.90 3.27; H27 3.07 1.73 2.89; H28 2.03 2.38 1.58; N29 1.10 0.95 2.80; C30 1.07 0.49 4.18; H31 0.48 -0.43 4.28; H32 0.63 1.25 4.85; H33 2.09 0.28 4.55; N34 -1.66 -1.47 1.74; H35 -2.74 -1.64 1.05; H36 -2.17 -1.01 2.51; H37 -1.40 -2.41 2.06; Ta(s) 0.61 0.86 -1.26; Ta(s) -1.77 -1.53 -0.88; Ta(s) 1.51 -1.89 -0.46; Ta(s) -1.97 1.80 -0.35; N(s) 1.94 0.05 0.12; N(s) -3.62 -1.87 0.05"}}, "notes": ["Whatever has over nine atoms other than H is in a wider cell than the rest. Each energy is taken against its own cell's clean slab."], "run_times": ["a search for a fragment's poses with the learned potential PET-MAD (205 atoms): 1,933 s on 16 vCPUs (AMD EPYC).", "a search for a step's saddles with the learned potential PET-MAD (205 atoms): 2,710 s on 16 vCPUs (Intel Xeon).", "rev-vdW-DF2 search for a saddle and its ends in our DFT code, with the learned potential PET-MAD choosing the steps (205 atoms): 3,928 s on 16 vCPUs (AMD EPYC).", "rev-vdW-DF2 relaxation of a slab in our DFT code (168 atoms): 202 s on 16 vCPUs (Intel Xeon).", "a run of our DFT code that needed more memory, 2 runs (168 to 205 atoms): 312 to 360 s each on 16 vCPUs (AMD EPYC).", "rev-vdW-DF2 single point on a slab in our DFT code, with a search for lower electronic states, 2 runs (168 to 205 atoms): 673 to 890 s each on 32 vCPUs (AMD EPYC, Intel Xeon).", "r²SCAN+rVV10 single point on a slab in our DFT code, with a search for lower electronic states, 2 runs (168 to 205 atoms): 1,000 to 1,011 s each on 16 vCPUs (Intel Xeon).", "optB88-vdW single point on a slab in our DFT code, with a search for lower electronic states, 2 runs (168 to 205 atoms): 327 to 496 s each on 16 vCPUs (AMD EPYC, Intel Xeon).", "RPBE single point on a slab in our DFT code, with a search for lower electronic states, 2 runs (168 to 205 atoms): 184 to 431 s each on 16 vCPUs (AMD EPYC, Intel Xeon).", "rev-vdW-DF2 single point on a slab in our DFT code, with a search for lower electronic states (168 atoms): 192 s on 16 vCPUs (AMD EPYC).", "searches for saddles and their ends with a learned potential, and not DFT (205 atoms): 26 s on one shared H100.", "rev-vdW-DF2 force constants of an adsorbate by finite differences in our DFT code, 7 runs (205 atoms): 3,142 to 9,128 s each on 16 vCPUs (AMD EPYC, Intel Xeon)."]}